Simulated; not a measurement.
{"formula": "(NH4)2PuCl6", "space_group": "Fm-3m", "property": "effective masses", "method": {"name": "r²SCAN+rVV10 without spin–orbit coupling or phonons, as the bare bands' conductivity masses, averaged over each edge's carriers at 300 K", "program": "The DFT code and BoltzTraP2 26.3.1", "known_error": "We have no test on magnets or on crystals of molecules or on bands as narrow as its electrons' and holes', whose masses depend strongly on the functional, and whose real carriers often hop as small polarons."}, "notes": ["The distance to the next band is the least at one k-point, among the states within 0.1 eV of the edge.", "The masses are averaged over magnetic domains.", "The moments are held in their order, which a real crystal may have lost at 300 K. Another order, even of nearly the same energy, can halve or double a heavy mass.", "Values are capped at 50 mₑ. A heavier mass is only rough, and the interpolation's noise can make it far too light.", "In reality an actinide's 5f bands are much changed by spin–orbit coupling and by correlation, which are left out, so the figures for any edge that is made of them are only a rough guide.", "The remaining notes are on the crystal's structure and ground state.", "A partly filled 5f shell has several states in r²SCAN, and a calculation can end in one that is up to 0.1 eV per atom above the lowest, with another gap and another ranking of the magnetic orders.", "r²SCAN puts the filled 5f levels of plutonium too high and the empty ones too low, so the real gap may be much wider than r²SCAN's, as it was by 1.5 to 2 eV in our tests of three dioxides.", "r²SCAN+rVV10 can choose the wrong magnetic order, or give one to a crystal that really has none."], "caution": "Some of these results are doubtful; see the notes after them.", "values": {"electron_mass_mₑ": 7.0, "electron_density_of_states_mass_mₑ": 10, "effective_density_of_conduction_states_at_300_K_per_cm3": 8.3e+20, "distance_to_the_next_conduction_band_of_its_spin_eV": 0.0, "hole_mass_mₑ": "over 50", "hole_density_of_states_mass_mₑ": 27, "effective_density_of_valence_states_at_300_K_per_cm3": 3.5e+21, "distance_to_the_next_valence_band_of_its_spin_eV": 0.14}, "structure": {"cell": {"a": 10.142}, "sites": [["N", "8c", 0.25, 0.25, 0.25], ["H", "32f", 0.3084, 0.3084, 0.3084], ["Pu", "4a", 0, 0, 0], ["Cl", "24e", 0.2544, 0, 0]], "relaxed_in": "r²SCAN+rVV10", "starting_structure": "a calculated one, made by putting other elements into a structure from the Materials Project or the Crystallography Open Database and relaxing it with the learned potential PET-OMat"}, "ground_state": {"method": "r²SCAN+rVV10", "program": "dft", "energy_above_hull_meV_per_atom": 1, "magnetic_order": "antiferromagnetic"}, "notes_on_the_results": {"notes": ["Holes: 2500 mₑ in all directions. Their density-of-states mass, with all bands and valleys, is 26.8 mₑ. At the edge's own wavevector, the next band of its spin lies 0.24 eV lower. Among the states within 0.1 eV of the edge, that vertical distance falls to about 0.14 eV.", "HSE06 puts a band edge in another valley, so the masses may differ from these.", "The gap of these bands, 0.85 eV, is well under HSE06's, 3.05, so their edges may be other states than the real ones, or have other shapes.", "The magnetic cell is twice as large as the crystal's primitive cell. That folds the bands, so the next band can be the same one, brought from another wavevector.", "The remaining notes are on the crystal's structure and ground state.", "The ground state's moments on plutonium are the spins alone, without the orbital moments that spin–orbit coupling brings. The real moments on plutonium, and their order, may be quite different, or they may vanish.", "In its magnetic order, a distortion strains the crystal by up to 0.7% and shifts atoms by up to 0.01 Å, which is averaged out in the structure that is given."]}, "run_times": {"this_property": ["r²SCAN+rVV10 single point with band energies, 6 runs (34 atoms, 108 k-points, spin-polarised): from 40 s (bands at 1 k-point) to 2.6 min (bands at 320 k-points) on 16 vCPUs (Intel Xeon), summing to 9.5 min.", "BoltzTraP2, band interpolation and Boltzmann transport (34 atoms, 10 bands, 111 irreducible k-points): 4 s on 4 vCPUs (Intel Xeon).", "Together these used 2.5 vCPU-hours."]}}